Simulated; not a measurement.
{"formula": "Nb4MnRu3", "space_group": "P4/mmm", "property": "magnetic ordering temperature, exchange couplings and magnons", "method": {"name": "r²SCAN linear response, with a classical Monte Carlo", "program": "The DFT code and UppASD 6.0.2"}, "notes": ["The spins are turned slightly, with all the electrons free to relax, and the energy is mapped on E = −Σ J e·e over pairs of unit vectors, so a positive J favours parallel spins.", "The Curie–Weiss temperature is much rougher than an ordering temperature, and can have the wrong sign where couplings compete.", "A coupling's neighbours are the number of such pairs that an atom of its first site has, on average.", "An element's sites are numbered as they come in the structure.", "The remaining notes are on the crystal's structure and ground state.", "r²SCAN can give a metal moments that are too large, or that the real one lacks, and can choose the wrong order."], "caution": "Some of these results are doubtful; see the notes after them.", "values": {"neel_temperature_K": 77, "mean_field_temperature_K": 99, "curie_weiss_temperature_K": 53, "model_keeps_the_order": true, "magnon_bandwidth_meV": 78, "mean_spins_with_what_they_induce_μB": {"Ru1": 0.88}, "chief_couplings": [{"pair": "Ru1–Ru1", "distance_Å": 3.07, "neighbours": 4, "spins": "parallel", "J_meV": 2.92}, {"pair": "Ru1–Ru1", "distance_Å": 4.34, "neighbours": 4, "spins": "parallel", "J_meV": 0.67}, {"pair": "Ru1–Ru1", "distance_Å": 6.13, "neighbours": 4, "spins": "parallel", "J_meV": 1.51}, {"pair": "Ru1–Ru1", "distance_Å": 6.86, "neighbours": 8, "spins": "parallel", "J_meV": 0.46}, {"pair": "Ru1–Ru1", "distance_Å": 8.67, "neighbours": 4, "spins": "parallel", "J_meV": -0.37}, {"pair": "Ru1–Ru1", "distance_Å": 13.1, "neighbours": 2, "spins": "opposed", "J_meV": -1.61}]}, "structure": {"cell": {"a": 3.067, "c": 13.104}, "sites": [["Nb", "2g", 0, 0, 0.1156], ["Nb", "2g", 0, 0, 0.3714], ["Mn", "1c", 0.5, 0.5, 0], ["Ru", "1d", 0.5, 0.5, 0.5], ["Ru", "2h", 0.5, 0.5, 0.238]], "relaxed_in": "r²SCAN", "starting_structure": "a calculated one from the Alexandria database"}, "ground_state": {"method": "r²SCAN", "program": "dft", "energy_above_hull_meV_per_atom": 105, "magnetic_order": "antiferromagnetic"}, "notes_on_the_results": {"notes": ["In this calculation it is a metal. The moment on Ru2 (0.15 μB) counts as induced, and not as a spin. Induced moments are by Hirshfeld's partitioning.", "All of one atom's couplings add up to: Ru1 +25.7 meV. In such a sum each counts as positive where it favours this order. The model fades them out between 12 and 24 Å, and each sum is of the faded ones, though the chief couplings are given whole. In the model, parallel spins lie 6.0 meV per spin above this order, with the structure held.", "In the model this order is stable against every small turn, so no spiral, canting or other order lies lower. But the DFT code, with all the couplings that its k-mesh gives and none faded out, warned that the order is unstable. So it is doubtful that the order holds, though the model keeps it.", "Moments this small change their size as they turn, which the model leaves out, so the temperatures may be wrong by a factor of two or more.", "The magnons are from linear spin-wave theory without anisotropy, and long waves travel at 27 km/s in the fastest direction. The long waves' speed in the slowest direction couldn't be settled. But the long waves depend too much on distant couplings for that to be given as a value. The higher magnons would be broadened by the electrons' spin flips. The model holds these small moments at a fixed size, so its magnons may be far off.", "The response is on a k-mesh of 450 points, with a smearing of 0.1 eV.", "A metal's distant couplings converge slowly. In our test on 142 metals of up to 16 atoms, by the force theorem, a k-mesh 1.5 times as fine, with the couplings faded out by 36 Å, changed the mean-field temperature by a median 1%. It changed those stiffnesses and magnon speeds that we would give as values by a median 3%, and one in ten by over 14%, and it reversed the order's stability against small turns in 9 of the metals.", "The remaining notes are on the crystal's structure and ground state.", "The ground state leaves out spin–orbit coupling, which is strong on Ru, and can change or remove the moments, and with them the order and any gap."]}, "run_times": {"this_property": ["r²SCAN single point (16 atoms, 81 k-points, spin-polarised, light settings): 21 s on 4 vCPUs (Intel Xeon).", "r²SCAN single point with exchange couplings (16 atoms, 450 k-points, spin-polarised): 36 min on 16 vCPUs (Intel Xeon).", "UppASD, classical Heisenberg Monte Carlo temperature scan with the model's ground state and spin waves (2 spins and 466 couplings per cell, supercells of some thousands of spins): 4.1 min on 2 vCPUs (AMD EPYC).", "Together these used 9.7 vCPU-hours."]}}